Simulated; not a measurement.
{"material": "amorphous SiO₂/largely crystalline HfO₂ with an oxide layer of 50% Nd and 50% W", "family": "dipole layers between amorphous silica and largely crystalline hafnia", "design": {"dopant": "W", "codopant": "Nd", "share": 50}, "added_cations_1e14_per_cm2": {"Nd": 3.63, "W": 3.63}, "method": "Learned potentials made this structure. NEP89 quenched the two films, and PET-MAD relaxed them, and then, with every mass set to 25 u, melted the middle of the stack at 5000 K, held it at 3200 K for 4.5 ps, cooled it to 1400 K in 9 ps and then to 100 K, and relaxed it. r²SCAN in our DFT code at 500 eV (PAW, Γ point, dipole correction) then relaxed it for up to 12 steps, towards 0.12 eV/Å. Atoms tagged 0 stayed where the potentials put them, and those tagged 2 moved as one body. The undoped stacks' and crystalline oxides' values were calculated beforehand in our DFT code, with the same PAW files. A threshold shift is the vacuum step of a blank, which is the same stack with a layer of HfO₂, less this stack's. The learned potential is poor for open 4f shells, so it melted La in place of Nd, and only the DFT relaxation tells the two apart. There Nd is trivalent, with its 4f electrons held in the core, so their levels are left out of the gap.", "check_against_measurements": "This method missed its check: for six elements, differences between mean shifts were 0.32 V off, where 0.25 was allowed and predicting no change gives 0.44. That supports a large change's direction, and not its size. The other quantities are unchecked. No measured shift was compared for Nd. No measured shift was compared for W.", "limits": "There is no silicon channel, gate metal or fixed charge, and the layer was put at the interface by hand. The potentials have no explicit long-range electrostatics. PET-MAD's energies favour large dipoles more than r²SCAN's do, so it probably exaggerates differences between layers. The slab's free faces can set its gap. The melt's height is fixed by an assumed volume for each oxide, which the added thickness mostly repeats.", "note": "This is one small glass. Its step scatters from glass to glass by 0.6 to 1.2 V, depending on the layer, so only the mean of many is a prediction. A state's shares are as our DFT code divides it among the atoms, and another division would give other shares.", "caution": "Some of these results are doubtful; see the notes after them.", "zero_of_the_shifts": "The blank only adds HfO₂ to HfO₂, which should shift nothing, yet its vacuum step lies 0.26 ± 0.05 V from that of the stack with no layer, for an unknown cause. So the zero of these shifts is unsure by about that much, and those from the blank were mostly more negative than the measured ones.", "threshold_shift_of_all_cells_V": {"mean": -0.322, "standard_error": 0.081, "cells": 128, "mean_from_the_stack_with_no_layer": -0.058}, "r2SCAN": {"vacuum_step_hafnia_less_silica_eV": -0.802, "slab_gap_eV": 2.804, "highest_filled_state_shares": {"O": 0.95, "Si": 0.0, "Hf": 0.05, "Nd": 0.0, "W": 0.0}, "lowest_empty_state_shares": {"O": 0.37, "Si": 0.0, "Hf": 0.04, "Nd": 0.02, "W": 0.56}, "threshold_shift_V": -0.878, "largest_force_left_eV_per_angstrom": 0.512, "dopants": {"Nd": {"effective_coordination_number": 5.97, "oxygen_bond_angstrom": 2.385, "share_of_its_oxygens_on_Si": 0.12, "share_of_its_oxygens_on_Hf": 0.62}, "W": {"effective_coordination_number": 4.42, "oxygen_bond_angstrom": 1.823, "share_of_its_oxygens_on_Si": 0.17, "share_of_its_oxygens_on_Hf": 0.5}}, "Si_O_Si_bridges": 44, "oxygens_on_one_Si": 8, "O_O_bonds": 0}, "structure_from_the_learned_potentials": {"cell_angstrom": [10.5, 10.5, 30.0], "elements": "O O Si O O Si O Si Si O O O Si O O O O O O O O O O Si O O O O O Si Si O Si Si O O O O Si O O O O Si Si O Si Si Si O O Si Si O Si O O O Si O O O Si O Si O O Si O O O Si O O Hf O O O Hf O Hf O O O O O O Hf O O Hf O O O O O Hf O Hf O Hf O Hf O Hf Hf O Hf Hf Hf O Hf O O Hf O O Hf O Hf O Hf O O O O O O O O Hf Hf O Hf O O O O Hf O Hf O O O O Nd O O O W O W O O Nd W Nd O Nd O O O O O O O O O W O", "tags": "10111001000001111011110001100110010111100010001010000010110100100001101012122121121112211211112112221122221222212121212211221221111211122221121211111111111111111111111111", "positions_angstrom": [[6.563, 7.207, 10.918], [4.267, 9.809, 8.714], [9.687, 2.529, 12.106], [8.356, 0.466, 20.451], [9.259, 0.959, 12.234], [1.011, 0.326, 6.667], [6.202, 9.382, 6.794], [7.821, 0.228, 11.884], [4.406, 6.244, 7.135], [1.91, 1.123, 5.565], [3.037, 5.492, 7.526], [6.726, 3.792, 5.106], [10.164, 8.204, 6.554], [0.981, 4.804, 11.673], [5.69, 9.81, 15.434], [1.27, 6.697, 9.777], [8.563, 3.363, 11.313], [7.624, 4.59, 7.524], [2.186, 9.034, 10.403], [8.176, 9.343, 11.14], [9.776, 3.234, 13.541], [2.734, 0.933, 10.247], [8.337, 10.475, 7.784], [10.288, 6.881, 9.095], [7.386, 8.302, 8.832], [1.896, 3.875, 9.319], [5.15, 9.002, 12.236], [5.408, 3.419, 7.388], [9.9, 5.67, 8.089], [2.231, 7.444, 10.848], [1.244, 5.686, 13.013], [10.489, 1.35, 7.372], [3.357, 1.663, 6.092], [1.723, 3.566, 10.897], [8.288, 2.269, 6.452], [3.025, 3.2, 11.793], [0.609, 2.374, 11.299], [6.388, 6.32, 15.274], [7.832, 7.99, 10.328], [9.252, 4.658, 5.602], [2.946, 2.609, 7.373], [0.332, 9.541, 5.941], [1.626, 7.163, 12.361], [2.288, 4.052, 7.701], [7.985, 3.82, 6.134], [8.599, 2.178, 9.088], [7.596, 2.623, 10.257], [4.647, 9.438, 7.173], [2.773, 10.189, 9.274], [0.233, 6.815, 5.919], [1.908, 10.267, 7.891], [6.268, 4.406, 8.377], [8.918, 1.454, 7.69], [4.84, 5.424, 5.77], [6.305, 5.507, 13.877], [10.433, 8.205, 8.168], [0.729, 7.936, 16.167], [6.475, 3.697, 9.802], [7.622, 9.087, 7.447], [9.174, 7.068, 10.26], [4.16, 0.255, 6.32], [5.475, 5.844, 8.344], [5.189, 7.46, 11.732], [4.175, 7.852, 6.926], [10.364, 5.351, 6.557], [8.543, 8.26, 6.394], [1.026, 4.237, 6.7], [9.144, 4.598, 14.21], [3.824, 7.07, 10.895], [4.233, 2.712, 5.176], [6.996, 1.273, 10.919], [5.255, 3.833, 5.791], [0.799, 6.154, 19.068], [6.725, 0.894, 24.834], [9.721, 7.809, 19.223], [6.728, 4.394, 24.844], [1.474, 0.892, 24.834], [5.607, 0.778, 21.08], [2.769, 9.635, 24.465], [8.088, 7.911, 20.403], [6.791, 6.262, 20.723], [9.495, 2.642, 23.075], [5.792, 2.678, 18.814], [8.28, 4.834, 20.703], [3.286, 1.156, 17.306], [9.166, 7.894, 24.886], [6.773, 6.141, 22.882], [4.434, 4.176, 19.49], [5.94, 4.48, 16.906], [6.77, 9.644, 22.877], [7.447, 3.176, 16.997], [8.848, 9.308, 18.085], [3.436, 2.386, 19.864], [0.268, 7.778, 21.187], [6.774, 2.651, 22.88], [0.372, 4.46, 21.25], [3.701, 3.366, 13.688], [1.522, 6.138, 22.882], [2.772, 2.638, 24.468], [6.726, 7.895, 24.836], [6.857, 9.62, 20.684], [5.645, 4.5, 21.187], [8.021, 9.641, 24.461], [4.242, 9.637, 23.075], [0.108, 0.892, 23.361], [8.022, 2.64, 24.465], [2.963, 4.566, 20.901], [8.022, 6.141, 24.467], [2.77, 6.136, 24.47], [0.107, 7.891, 23.361], [3.915, 7.888, 24.892], [4.564, 0.887, 19.091], [3.92, 4.387, 24.894], [4.691, 1.436, 13.536], [5.356, 7.889, 23.364], [8.61, 3.144, 18.557], [4.244, 6.139, 23.082], [7.248, 9.756, 16.967], [1.473, 7.888, 24.837], [0.11, 4.392, 23.365], [8.923, 6.15, 18.402], [1.801, 9.406, 20.766], [9.166, 0.889, 24.886], [9.493, 9.642, 23.069], [0.517, 9.559, 13.796], [3.914, 0.883, 24.888], [1.524, 2.648, 22.881], [2.921, 7.756, 20.832], [0.818, 0.911, 21.089], [3.278, 10.205, 19.813], [1.816, 6.206, 20.839], [5.361, 4.391, 23.368], [3.399, 9.711, 13.892], [1.717, 2.81, 20.802], [4.032, 6.82, 16.607], [4.246, 2.641, 23.081], [1.52, 9.639, 22.878], [9.169, 4.389, 24.888], [5.355, 0.889, 23.362], [5.715, 7.926, 21.269], [9.782, 4.641, 19.408], [1.477, 4.391, 24.843], [6.972, 0.002, 13.208], [9.494, 6.141, 23.078], [6.6, 7.814, 17.314], [10.06, 0.818, 18.831], [0.752, 0.429, 16.305], [0.68, 9.3, 19.119], [0.554, 2.95, 19.233], [5.659, 6.327, 17.03], [8.778, 9.418, 15.469], [5.124, 10.196, 13.787], [2.443, 5.052, 13.917], [5.506, 4.107, 13.895], [1.989, 0.356, 12.323], [0.065, 9.429, 15.48], [7.32, 2.596, 20.656], [1.024, 3.17, 16.693], [1.905, 5.619, 16.675], [10.415, 5.668, 14.018], [2.124, 1.825, 14.278], [6.15, 10.08, 18.736], [3.184, 4.866, 18.181], [8.659, 4.138, 15.683], [7.859, 5.247, 13.43], [5.686, 5.945, 18.976], [3.466, 3.347, 15.764], [7.491, 1.241, 16.745], [2.242, 2.046, 16.123], [5.356, 6.456, 12.97]]}, "structure_after_r2SCAN": {"cell_angstrom": [10.5, 10.5, 30.0], "elements": "O O Si O O Si O Si Si O O O Si O O O O O O O O O O Si O O O O O Si Si O Si Si O O O O Si O O O O Si Si O Si Si Si O O Si Si O Si O O O Si O O O Si O Si O O Si O O O Si O O Hf O O O Hf O Hf O O O O O O Hf O O Hf O O O O O Hf O Hf O Hf O Hf O Hf Hf O Hf Hf Hf O Hf O O Hf O O Hf O Hf O Hf O O O O O O O O Hf Hf O Hf O O O O Hf O Hf O O O O Nd O O O W O W O O Nd W Nd O Nd O O O O O O O O O W O", "tags": "10111001000001111011110001100110010111100010001010000010110100100001101012122121121112211211112112221122221222212121212211221221111211122221121211111111111111111111111111", "positions_angstrom": [[6.608, 7.142, 10.872], [4.267, 9.809, 8.714], [9.66, 2.565, 12.132], [8.337, 0.9, 20.051], [9.186, 1.01, 12.275], [1.011, 0.326, 6.667], [6.202, 9.382, 6.794], [7.783, 0.261, 11.862], [4.406, 6.244, 7.135], [1.91, 1.123, 5.565], [3.037, 5.492, 7.526], [6.726, 3.792, 5.106], [10.164, 8.204, 6.554], [0.971, 4.839, 11.639], [5.451, 10.036, 15.334], [1.28, 6.728, 9.746], [8.557, 3.385, 11.298], [7.624, 4.59, 7.524], [2.196, 9.09, 10.405], [8.15, 9.36, 11.148], [9.774, 3.324, 13.54], [2.745, 0.998, 10.187], [8.337, 10.475, 7.784], [10.288, 6.881, 9.095], [7.386, 8.302, 8.832], [1.843, 3.883, 9.293], [5.248, 8.73, 12.353], [5.408, 3.419, 7.388], [9.9, 5.67, 8.089], [2.247, 7.494, 10.798], [1.308, 5.725, 12.955], [10.489, 1.35, 7.372], [3.357, 1.663, 6.092], [1.694, 3.588, 10.874], [8.288, 2.269, 6.452], [3.022, 3.247, 11.719], [0.58, 2.402, 11.307], [6.288, 6.516, 14.878], [7.847, 7.998, 10.328], [9.252, 4.658, 5.602], [2.946, 2.609, 7.373], [0.332, 9.541, 5.941], [1.682, 7.2, 12.314], [2.288, 4.052, 7.701], [7.985, 3.82, 6.134], [8.599, 2.178, 9.088], [7.596, 2.638, 10.249], [4.647, 9.438, 7.173], [2.776, 10.22, 9.271], [0.233, 6.815, 5.919], [1.908, 10.267, 7.891], [6.268, 4.406, 8.377], [8.918, 1.454, 7.69], [4.84, 5.424, 5.77], [6.35, 5.44, 13.673], [10.433, 8.205, 8.168], [0.51, 8.264, 16.191], [6.474, 3.711, 9.8], [7.622, 9.087, 7.447], [9.197, 7.091, 10.27], [4.16, 0.255, 6.32], [5.475, 5.844, 8.344], [5.19, 7.291, 11.63], [4.175, 7.852, 6.926], [10.364, 5.351, 6.557], [8.543, 8.26, 6.394], [1.026, 4.237, 6.7], [9.176, 4.746, 14.117], [3.827, 7.088, 10.748], [4.233, 2.712, 5.176], [6.976, 1.282, 10.863], [5.255, 3.833, 5.791], [0.57, 6.556, 18.576], [6.823, 1.314, 24.418], [9.776, 8.252, 18.87], [6.826, 4.813, 24.428], [1.572, 1.311, 24.419], [5.647, 1.239, 20.707], [2.868, 10.054, 24.05], [8.225, 8.499, 20.106], [7.042, 6.686, 20.246], [9.593, 3.061, 22.659], [5.812, 3.071, 18.449], [8.356, 5.047, 20.562], [3.031, 1.339, 17.187], [9.265, 8.313, 24.471], [6.871, 6.56, 22.466], [4.462, 4.672, 19.213], [5.751, 4.843, 16.633], [6.868, 10.063, 22.461], [7.259, 3.471, 16.771], [8.947, 9.769, 17.603], [3.44, 2.886, 19.349], [0.354, 8.124, 20.747], [6.872, 3.07, 22.464], [0.476, 4.888, 20.811], [3.804, 3.432, 13.569], [1.62, 6.557, 22.466], [2.87, 3.057, 24.052], [6.824, 8.314, 24.42], [6.856, 10.031, 20.333], [5.738, 4.942, 20.741], [8.12, 10.06, 24.045], [4.34, 10.056, 22.659], [0.206, 1.311, 22.945], [8.12, 3.059, 24.049], [3.061, 4.914, 20.699], [8.12, 6.56, 24.052], [2.869, 6.555, 24.054], [0.205, 8.31, 22.946], [4.013, 8.307, 24.477], [4.547, 1.293, 18.741], [4.018, 4.806, 24.478], [4.449, 1.367, 13.232], [5.454, 8.308, 22.949], [8.545, 3.465, 18.266], [4.342, 6.558, 22.666], [7.197, 10.126, 16.638], [1.572, 8.307, 24.422], [0.209, 4.811, 22.949], [8.535, 6.556, 18.513], [1.861, 9.77, 20.398], [9.265, 1.308, 24.47], [9.592, 10.061, 22.653], [0.566, 9.905, 13.901], [4.013, 1.302, 24.472], [1.622, 3.067, 22.465], [2.959, 8.127, 20.34], [0.836, 1.332, 20.698], [3.391, 10.704, 19.729], [1.915, 6.534, 20.281], [5.459, 4.81, 22.953], [3.308, 9.567, 13.624], [1.77, 3.21, 20.402], [3.99, 7.198, 16.323], [4.345, 3.06, 22.665], [1.618, 10.058, 22.463], [9.268, 4.808, 24.472], [5.454, 1.308, 22.947], [5.834, 8.288, 20.83], [9.706, 4.976, 19.13], [1.576, 4.81, 24.427], [6.821, 0.061, 13.113], [9.593, 6.56, 22.662], [6.7, 8.132, 16.829], [10.048, 1.246, 18.616], [0.499, 0.927, 16.222], [0.709, 9.757, 18.779], [0.556, 3.347, 18.854], [5.645, 6.702, 16.671], [8.648, 9.741, 15.091], [5.001, 10.17, 13.637], [2.527, 5.118, 13.85], [5.694, 3.987, 13.885], [2.059, 0.534, 12.294], [-0.117, 9.802, 15.494], [7.291, 2.955, 20.28], [1.244, 3.819, 16.373], [1.832, 6.202, 16.554], [10.486, 5.774, 13.965], [2.025, 2.012, 14.152], [6.12, 10.441, 18.37], [3.003, 5.688, 18.313], [8.616, 4.471, 15.6], [7.921, 5.325, 13.238], [5.743, 6.408, 18.594], [3.692, 3.217, 15.581], [7.274, 1.602, 16.301], [2.13, 2.335, 15.97], [5.272, 6.04, 12.621]]}, "notes_on_the_results": {"known_limit": "Where our DFT code holds a lanthanide's 4f shell in the core, it uses pslibrary's PAW files with an added f projector. That projector was set by agreement with VASP, so a repeat in VASP isn't wholly independent. "}, "run_times": ["melt and quench of 2 cells with the learned potential PET-MAD, 64 runs (170 atoms): 2,180 to 5,684 s each on 4 vCPUs (AMD EPYC, Intel Xeon).", "r²SCAN relaxation in our DFT code, 128 runs (170 atoms): 143 to 1,262 s each on 16 vCPUs (AMD EPYC, Intel Xeon).", "HSE06 single point in our DFT code, 4 runs (170 atoms): 430 to 771 s each on 16 vCPUs (AMD EPYC, Intel Xeon)."]}